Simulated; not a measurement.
{"formula": "RbCdRuBr6", "space_group": "C2", "property": "orbital make-up of the electronic states", "method": {"name": "r²SCAN+rVV10, with Löwdin's projections of the states", "program": "our DFT code", "known_error": "In our tests on 61 crystals, our DFT code and VASP agreed within 0.05 eV on a centre and 1 point on a share nine times in ten, but another choice of orbitals often changes a share by 10 to 60% of itself, and typically moves a centre by 0.1 eV, or by 0.3 for an early metal's d and 0.7 for a metal's p."}, "notes": ["Our DFT code projects the states on free atoms' orbitals, made orthogonal by Löwdin's method, and our own script averages over energy, so counts and shares are approximate.", "A shell's centre is the mean energy of the middle 80% of its filled states, over all its element's atoms, and its marks are the means around their 10% and 90% points. Its count includes its share of the bonds, so a formally empty shell has one too.", "In our tests against measurement (in arXiv:1505.05245 and arXiv:2007.11150), r²SCAN put the d states of Zn and Cd 1.6 to 3.2 eV too high.", "Energies are from the valence-band top, and states are counted down to −12 eV, or −17 for Rb 4p, Cd 4d and Br 4p. A shell may have gaps between its marks, so its centre is a mean and needn't be a level. Weight in a distant band can pull a mark far out, and the centre too.", "The shares of the highest filled and the lowest empty state are means over any states that are degenerate with them. Those within 0.3 eV can differ, since a flatter band nearby can outweigh that state.", "The rest of the states lies in shells that aren't named, such as most elements' outer s, or in no orbital, as between the atoms. Most metals' empty p shells aren't projected on, so their neighbours' counts and shares take in part of that weight.", "These states are calculated without spin–orbit coupling, which would split Br 4p and Rb 4p.", "The remaining notes are on the crystal's structure and ground state.", "Without a U, the gap in r²SCAN+rVV10 of a compound with moments on an open d shell can be several times too narrow.", "r²SCAN+rVV10 can choose the wrong magnetic order, or give one to a crystal that really has none."], "caution": "The crystal's structure or ground state is in some doubt; see the notes after the results.", "values": {"filled_shells": {"Rb 4p": {"electrons_per_atom": 6.0, "centre_eV": -10.41, "lower_mark_eV": -10.5, "upper_mark_eV": -10.4}, "Cd 4d": {"electrons_per_atom": 10.0, "centre_eV": -8.1, "lower_mark_eV": -8.2, "upper_mark_eV": -7.9}, "Ru 4d": {"electrons_per_atom": 6.7, "centre_eV": -2.19, "lower_mark_eV": -4.3, "upper_mark_eV": -0.2}, "Br 4p": {"electrons_per_atom": 5.5, "centre_eV": -2.73, "lower_mark_eV": -4.5, "upper_mark_eV": -1.3}}, "shares_within_0.3_eV_of_the_valence_band_top_percent": {"Ru 4d": 68, "Br 4p": 29, "the rest": 2}, "shares_within_0.3_eV_of_the_conduction_band_bottom_percent": {"Ru 4d": 77, "Br 4p": 20, "the rest": 3}, "shares_of_the_highest_filled_state_percent": {"Ru 4d": 67, "Br 4p": 32, "the rest": 1}, "shares_of_the_lowest_empty_state_percent": {"Ru 4d": 77, "Br 4p": 18, "the rest": 4}, "other_spins_edge_below_the_valence_band_top_eV": 0.33, "other_spins_edge_above_the_conduction_band_bottom_eV": 1.03, "top_and_bottom_have_opposite_spins": false}, "structure": {"cell": {"a": 15.837, "b": 11.573, "c": 7.03, "beta": 113.97}, "sites": [["Rb", "2a", 0, 0, 0], ["Rb", "2b", 0, 0.4253, 0.5], ["Cd", "4c", 0.2434, 0.7881, 0.6983], ["Ru", "4c", 0.2462, 0.1281, 0.7838], ["Br", "4c", 0.1391, 0.253, 0.8816], ["Br", "4c", 0.1399, 0.152, 0.4076], ["Br", "4c", 0.1492, 0.9594, 0.7942], ["Br", "4c", 0.1499, 0.4867, 0.2854], ["Br", "4c", 0.1499, 0.626, 0.8312], ["Br", "4c", 0.158, 0.7898, 0.27]], "relaxed_in": "r²SCAN+rVV10", "starting_structure": "a calculated one from the Alexandria database"}, "ground_state": {"method": "r²SCAN+rVV10", "program": "our DFT code", "energy_above_hull_meV_per_atom": 60, "magnetic_order": "ferromagnetic", "kind_of_order_is_decided_in_this_method": false}, "notes_on_the_results": {"notes": ["The highest energy at which Rb 4p holds most of the states is −10.33 eV, and the next band begins 2.10 eV above that.", "The remaining notes are on the crystal's structure and ground state.", "The crystal's relaxation began in space group P312 with 9 atoms in the primitive cell, and didn't keep that symmetry.", "The ground state leaves out spin–orbit coupling, which is strong on Ru, and can change or remove the moments, and with them the order and any gap."]}, "run_times": {"this_property": ["Our DFT code, r²SCAN+rVV10 single point with density of states (36 atoms, 4×4×4 k-mesh, 7×7×7 k-mesh for the density of states, spin-polarised): 62 min on 16 vCPUs (Intel Xeon)."]}}